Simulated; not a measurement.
{"formula": "CuF2", "space_group": "Pbca", "property": "band gap", "method": {"name": "HSE06, without phonons or spin–orbit coupling", "program": "dft", "known_error": "In our tests on 44 magnetic insulators of 3d metals, HSE06 missed the measured gap, mostly an edge of absorption, by 0.7 eV on average, and was usually too wide."}, "notes": ["Excitations within a partly filled d shell can absorb light far below this gap.", "Coordinates of k are in the reciprocal axes of the conventional cell.", "The remaining notes are on the crystal's structure and ground state.", "r²SCAN can choose the wrong magnetic order, or give one to a crystal that really has none."], "structure": {"cell": {"a": 4.673, "b": 5.072, "c": 5.552}, "sites": [["Cu", "4a", 0, 0, 0], ["F", "8c", 0.1767, 0.1886, 0.381]], "relaxed_in": "r²SCAN", "starting_structure": "a calculated one from the Alexandria database"}, "values": {"band_gap_eV": 4.96, "gap_type": "indirect", "valence_top_at": "Γ", "conduction_bottom_at": "zone-boundary point k = (0.5, 0.5, 0)", "least_direct_gap_eV": 5.02, "least_direct_gap_at": "zone-boundary point k = (0.5, 0.5, 0.5)", "sizes_of_the_largest_moments_within_atomic_spheres_μB": {"Cu": 0.82}}, "measured": ["Measured on CuF2 (P21/c): ordered moment 0.75 μB (for Cu, at 1.9 K, by neutron diffraction, on a powder).", "Measured on CuF2 (monoclinic distorted rutile, P21/c): ordered moment 0.75 μB (for Cu, neutron powder diffraction)."], "ground_state": {"method": "r²SCAN", "program": "dft", "energy_above_hull_meV_per_atom": 13, "band_gap_eV": 1.68, "magnetic_order": "antiferromagnetic"}, "notes_on_the_results": {"notes": ["The remaining notes are on the crystal's structure and ground state.", "The crystal lies 13 meV per atom above another structure of this formula, a measured one (COD 1533167) in space group P2_1/c."]}, "run_times": {"this_property": ["HSE06 single point with band energies (12 atoms, 54 k-points, bands at 9 k-points, spin-polarised): 38 s on 16 vCPUs (AMD EPYC)."]}}